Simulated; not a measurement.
{"formula": "C14H16F3NO2", "space_group": "P-1", "property": "refractive index and optical absorption", "method": {"name": "r²SCAN+rVV10 by independent particles, moved to HSE06's gap, without excitons, local fields, phonons or spin–orbit coupling", "program": "dft", "known_error": "In our tests on three crystals of molecules or rare-gas atoms the refractive index was 6 to 9% too high, partly because their relaxed cells are denser than the measured ones."}, "notes": ["Local fields, which are strong in a molecule or a molecular ion, would lower the index most along its bonds, and can halve the birefringence, though they hardly changed a carbonate's.", "The onsets rest on HSE06's gap, which is too narrow in such crystals, and leave out excitons, which lower a real edge and so take back much of that error, or reverse it. In our two tests, that gap lay 0.3 and 0.4 eV above the measured edge of absorption.", "Coordinates of k are in the reciprocal axes of the conventional cell.", "The remaining notes are on the crystal's structure and ground state.", "In a crystal of molecules, the gap in r²SCAN+rVV10 was typically 35 to 45% narrower than by G₀W₀ in our tests."], "values": {"refractive_index_at_long_wavelengths": 1.66, "electronic_permittivity": 2.75, "refractive_index_at_589_nm": 1.68, "refractive_index_at_589_nm_by_polarisation": {"at 8° from b": 1.59, "at 15° from a": 1.71, "at 34° from c": 1.75}, "birefringence_at_long_wavelengths": 0.138, "birefringence_at_589_nm": 0.154, "abbe_number": 34, "onset_of_direct_absorption_at_1_per_μm_eV": 5.42, "onset_above_band_gap_eV": 0.08, "onset_of_direct_absorption_at_10_per_μm_eV": 5.43, "direct_absorption_at_589_nm_per_μm": 0, "efficiency_of_an_ideal_solar_cell_0.5_μm_thick_by_direct_absorption_percent": 0.0}, "structure": {"cell": {"a": 6.294, "b": 9.209, "c": 12.472, "alpha": 106.35, "beta": 99.97, "gamma": 107.68}, "sites": [["C", "2i", 0.0087, 0.3171, 0.4565], ["C", "2i", 0.1056, 0.6552, 0.9526], ["C", "2i", 0.1298, 0.7416, 0.4616], ["C", "2i", 0.2572, 0.1507, 0.8746], ["C", "2i", 0.2695, 0.1118, 0.7603], ["C", "2i", 0.3023, 0.1786, 0.245], ["C", "2i", 0.3131, 0.7714, 0.1673], ["C", "2i", 0.323, 0.7321, 0.0521], ["C", "2i", 0.3804, 0.135, 0.1359], ["C", "2i", 0.4384, 0.4706, 0.2721], ["C", "2i", 0.4363, 0.2713, 0.089], ["C", "2i", 0.4581, 0.2298, 0.9686], ["C", "2i", 0.4628, 0.4223, 0.1519], ["C", "2i", 0.4862, 0.1517, 0.7396], ["H", "2i", 0.0489, 0.3683, 0.0169], ["H", "2i", 0.0961, 0.5408, 0.8913], ["H", "2i", 0.0998, 0.7344, 0.9018], ["H", "2i", 0.0892, 0.1216, 0.8921], ["H", "2i", 0.1123, 0.0522, 0.6881], ["H", "2i", 0.125, 0.1762, 0.2256], ["H", "2i", 0.1446, 0.7414, 0.1842], ["H", "2i", 0.2432, 0.0262, 0.0691], ["H", "2i", 0.271, 0.4833, 0.273], ["H", "2i", 0.3118, 0.0969, 0.2927], ["H", "2i", 0.3895, 0.3664, 0.3983], ["H", "2i", 0.3767, 0.6458, 0.6502], ["H", "2i", 0.4254, 0.4138, 0.6705], ["H", "2i", 0.5008, 0.5183, 0.1156], ["H", "2i", 0.5019, 0.8767, 0.349], ["H", "2i", 0.5317, 0.1005, 0.1528], ["O", "2i", 0.1017, 0.6658, 0.6289], ["O", "2i", 0.2178, 0.3356, 0.4864], ["N", "2i", 0.4525, 0.3471, 0.3252], ["F", "2i", 0.0143, 0.6603, 0.3482], ["F", "2i", 0.1707, 0.9012, 0.4812], ["F", "2i", 0.3383, 0.7269, 0.4781]], "relaxed_in": "r²SCAN+rVV10", "starting_structure": "a measured one from the Crystallography Open Database"}, "ground_state": {"method": "r²SCAN+rVV10", "program": "dft", "energy_above_hull_meV_per_atom": 210, "magnetic_order": "none"}, "notes_on_the_results": {"notes": ["Every transition is moved up by 0.89 eV, which makes the least direct gap 5.42 eV, as in HSE06. The band gap in HSE06 is 5.34 eV, and without phonons nothing is absorbed between the two.", "The transition across r²SCAN+rVV10's least direct gap, at a point near k = (−0.24, 0.02, 0.29), is weak: its Kane energy 2|p|²/m is 0.44 eV, as a mean over polarisations. The first transition at that point whose mean Kane energy is 1 eV or more lies 0.45 eV higher. But absorption is strong just above that gap, so the transition across the least direct gap doesn't describe the edge.", "Some polarisation reaches 1 per μm at 5.42 eV, and at 5.57 eV all of them do, a spread of 0.15 eV. The first polarisation lies at 45° from c and the last at 17° from b, 78° apart.", "Up to 12 eV, the mean ε₂, smoothed by 0.1 eV, has 5 peaks, of which the lowest in energy and the most prominent are 4.6 at 6.2 eV, 1.2 at 7.2 eV, 0.96 at 7.6 eV and 1.6 at 10.4 eV.", "The remaining notes are on the crystal's structure and ground state.", "Its volume ends 6% smaller than in the measured structure from which it began. The calculation leaves out thermal and zero-point expansion."]}, "run_times": {"this_property": ["HSE06 single point with band energies (72 atoms, 12 k-points, bands at 7 k-points): 50 s on 32 vCPUs (Intel Xeon).", "r²SCAN+rVV10 single point with independent-particle optics (72 atoms, 36 k-points, 18-point k-mesh for the optics, 272 bands, k·p interpolation between the k-points): 72 s on 16 vCPUs (Intel Xeon).", "r²SCAN+rVV10 single point with independent-particle optics (72 atoms, 36 k-points, 1 k-point for the optics, 112 empty bands): 64 s on 16 vCPUs (Intel Xeon).", "Together these used 63 vCPU-minutes."]}}